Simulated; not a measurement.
{"formula": "BaCuZnSi2", "space_group": "I-4m2", "property": "relaxed structure and formation energy", "method": {"name": "r²SCAN", "program": "dft", "known_error": "On alloys and other crystals with few anions or none in our tests, it missed measured formation enthalpies by 0.05 eV per atom and volumes by 1.5% on average. Its competing phases and elements may have used any of our builds. Put on one zero, their energies agreed within 0.13 meV per atom in nine of ten, but about one magnetic run in fifty ended in another state."}, "notes": ["A learned potential took the relaxation's first steps, and DFT finished it. No distortion of lower symmetry was looked for, except any that an order of spins or orbitals brings, so the crystal may be unstable against one.", "The hull is built from a list of measured and predicted phases of these elements, in the same method. Most of those were relaxed by a learned potential and then loosely by DFT, which in a few left the potential's cell as it was.", "In our tests the cohesive energies of 22 transition metals missed by 0.4 eV per atom on average, and a compound carries its elements' errors in proportion.", "The states at the Fermi level are averaged over about 0.1 eV.", "The formation energy is relative to bcc Ba, fcc Cu, hcp Zn and diamond Si.", "Our list of phases has no other structure of this formula, so none was compared."], "structure": {"cell": {"a": 4.382, "c": 10.179}, "sites": [["Ba", "2a", 0, 0, 0], ["Cu", "2c", 0, 0.5, 0.25], ["Zn", "2d", 0, 0.5, 0.75], ["Si", "4e", 0, 0, 0.3779]], "relaxed_in": "r²SCAN", "before_relaxation": {"source": "a calculated one from the Alexandria database", "space_group": "I-4m2", "cell": {"a": 4.4, "c": 10.289}, "sites": [["Ba", "2a", 0, 0, 0], ["Cu", "2c", 0, 0.5, 0.25], ["Zn", "2d", 0, 0.5, 0.75], ["Si", "4e", 0, 0, 0.378]]}}, "values": {"formation_energy_eV_per_atom": -0.306, "energy_above_hull_meV_per_atom": 49, "cohesive_energy_eV_per_atom": 3.65, "band_gap_eV": 0.0, "states_at_fermi_level_per_eV_per_atom": 0.31, "unenhanced_sommerfeld_coefficient_mJ_per_K2_per_mol_of_atoms": 0.73, "density_g_per_cm3": 5.48, "volume_Å3_per_atom": 19.54, "magnetic_order": "none", "dimensions_of_bonding": 3, "is_polar": false, "nearest_neighbours_Å": {"Si–Si": 2.49, "Cu–Si": 2.55, "Zn–Si": 2.55, "Ba–Si": 3.34}, "neighbours": {"Ba": "8 Si at 3.34 Å, 4 Cu at 3.36 Å and 4 Zn at 3.36 Å [2 more Si at 3.85 Å]", "Cu": "4 Si at 2.55 Å, 4 Zn at 3.10 Å and 4 Ba at 3.36 Å", "Zn": "4 Si at 2.55 Å, 4 Cu at 3.10 Å and 4 Ba at 3.36 Å", "Si": "1 Si at 2.49 Å, 2 Cu at 2.55 Å, 2 Zn at 2.55 Å and 4 Ba at 3.34 Å [1 more Ba at 3.85 Å]"}, "lowest_mixture_of_other_formulas": [{"formula": "BaZn2Si2", "space_group": "I4/mmm", "share_of_atoms": 0.37, "formation_energy_eV_per_atom": -0.352, "structure_is_from": "the Materials Project"}, {"formula": "BaCu9Si4", "space_group": "I4/mcm", "share_of_atoms": 0.31, "formation_energy_eV_per_atom": -0.218, "structure_is_from": "the Materials Project"}, {"formula": "Ba2ZnSi3", "space_group": "Fmmm", "share_of_atoms": 0.305, "formation_energy_eV_per_atom": -0.501, "structure_is_from": "Alexandria"}, {"formula": "Ba4CuZn2Si20", "space_group": "Ama2", "share_of_atoms": 0.015, "formation_energy_eV_per_atom": -0.266, "structure_is_by_analogy": true}], "energy_above_that_mixture_meV_per_atom": 49}, "notes_on_the_results": {"notes": ["No lower state came from starting with parallel spins."]}, "run_times": {"relaxation_and_ground_state": ["The learned potential PET-MAD, first guess at the structure, which DFT may not use (5 atoms): 14 s on 4 vCPUs (AMD EPYC).", "r²SCAN single point, 5 runs (5 atoms): from 7 s (400 k-points, light settings) to 14 s (864 k-points) on 4 vCPUs (AMD EPYC), summing to 56 s.", "r²SCAN relaxation (5 atoms, 400 k-points, 5 steps): 17 s on 4 vCPUs (AMD EPYC).", "r²SCAN single point with band energies (5 atoms, 512 k-points, bands at 199 k-points): 19 s on 4 vCPUs (AMD EPYC).", "Together these used 7.1 vCPU-minutes."]}}